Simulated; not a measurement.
{"formula": "Cd3As2", "space_group": "I4_1/acd", "property": "relaxed structure and ground state", "method": {"name": "OFR2", "program": "VASP 6.6.1", "in_general": "The crystal is relaxed with density functional theory in VASP, a plane-wave PAW code, using OFR2, a meta-GGA functional that takes the density's Laplacian in place of the orbitals' kinetic energy, with spin. DFT starts from a learned potential's guess (PET-MAD or PET-OMat) where that lies near the starting structure, and from the starting structure too where the guess goes far. A few collinear magnetic orders are tried wherever a moment survives, and the relaxation keeps the starting symmetry unless such an order lowers it. All this is at 0 K, for perfectly ordered crystals, without zero-point energy, spin–orbit coupling, a Hubbard U or long-range dispersion forces. VASP gives the energies, forces and stresses, and our own optimiser moves the atoms and the cell, with the stress corrected for the finite cutoff. In our tests 14 of 17 magnets with up to four atoms gave a result, for 4 to 38 core-hours each, and most larger ones hadn't after three hours on 16 CPUs. Its stress missed its energy's slope by enough to move the volumes of elemental H, Mn and Fe by 4 to 5%, and its forces on Zr were noisy by up to 0.08 eV/Å. Two elements that it doesn't take here converged in it to energies that seem too low by over 0.1 eV per atom, and a compound could do the same.", "caveats": ["In our tests this functional took one or more elements, which it isn't run on, to energies that seem too low by over 0.1 eV per atom. A compound could do the same."]}, "values": {"volume_Å3_per_atom": 25.25, "density_g_per_cm3": 6.41, "formation_energy_eV_per_atom": -0.13, "band_gap_eV": 0.0, "magnetic_order": "none"}, "structure": {"origin_choice": 2, "cell": {"a": 12.608, "c": 25.414}, "sites": [["Cd", "32g", 0.1075, 0.138, 0.3228], ["Cd", "32g", 0.1183, 0.1062, 0.0627], ["Cd", "32g", 0.1197, 0.1107, 0.6979], ["As", "16d", 0, 0.25, 0.251], ["As", "16e", 0.2385, 0, 0.25], ["As", "32g", 0.0086, 0.0046, 0.627]], "relaxed_in": "OFR2", "starting_structure": "a measured one from the Crystallography Open Database", "before_relaxation": {"space_group": "I4_1/acd", "origin_choice": 2, "cell": {"a": 12.633, "c": 25.427}, "sites": [["Cd", "32g", 0.1078, 0.1383, 0.3225], ["Cd", "32g", 0.1188, 0.1061, 0.0625], ["Cd", "32g", 0.1196, 0.1105, 0.6975], ["As", "16d", 0, 0.25, 0.2507], ["As", "16e", 0.2392, 0, 0.25], ["As", "32g", 0.0079, 0.004, 0.6268]]}}, "measured": ["Measured at 100 K: a = 12.633 Å and c = 25.427 Å (Ali et al., Inorganic Chemistry, 2014; COD 4337945). The relaxed volume is 0.5% smaller. In the measured cell, the relaxed fractional coordinates put every atom within 0.02 Å of its measured place."], "notes_on_the_results": {"notes": ["Relaxed Cd₃As₂: space group I4_1/acd, 80 atoms in the primitive cell, 25.25 Å³ per atom, 6.41 g/cm³", "Neighbours: Cd1 has 4 As (2 at 2.65, 1 at 2.68 and 1 at 3.03 Å) [CdAs₄ tetrahedron, uneven bonds, angles 99 to 118°]. Cd2 has 4 As at 2.59 to 2.93 Å and 5 Cd at 3.20 to 3.47 Å [CdAs₄ tetrahedron, uneven bonds, angles 100 to 123°]. Cd3 has 4 As at 2.63 to 2.97 Å and 2 Cd at 3.27 and 3.34 Å [CdAs₄ tetrahedron, uneven bonds, angles 97 to 119°]. As1 has 6 Cd (4 at 2.68 and 2 at 2.85 Å). As2 has 6 Cd (2 at 2.59, 2 at 2.63 and 2 at 3.03 Å). As3 has 6 Cd at 2.62 to 2.97 Å.", "Formation energy: −0.130 eV per atom, from hcp Cd (space group P6_3/mmc) and grey As (space group R-3m).", "Magnetism: no moments. No lower state came from starting with parallel spins.", "Band gap (OFR2): none, or under 0.05 eV, as the valence and conduction bands touch or nearly do. The density of states at the Fermi level, averaged over about 0.1 eV, is under 0.02 per eV per atom."]}, "run_times": {"this_calculation": ["The learned potential PET-MAD, first guess at the structure, which DFT may not use (80 atoms): 16 s on 4 vCPUs (AMD EPYC).", "VASP, OFR2 single point, 3 runs (80 atoms, light settings): from 62 min (16 k-points) to 1.9 h (16 k-points, spin-polarised) on 16 vCPUs (AMD EPYC), summing to 4.5 h.", "VASP, OFR2 single point (80 atoms, 32 k-points): 2.2 h on 32 vCPUs (AMD EPYC).", "The learned potential PET-OMat, finite-difference Hessian to precondition DFT's relaxation (80 atoms): 14 s on 4 vCPUs (AMD EPYC).", "VASP, OFR2 relaxation (80 atoms, 16 k-points, 4 steps): 3.6 h on 32 vCPUs (AMD EPYC).", "VASP, OFR2 single point with band energies, unfinished (80 atoms, 32 k-points): 5.1 h on 32 vCPUs (AMD EPYC).", "VASP, check of an input that wasn't run, unfinished: 2 s on 32 vCPUs (AMD EPYC).", "VASP, OFR2 single point with band energies (80 atoms, 32 k-points, bands at 34 k-points): 6.7 h on 32 vCPUs (AMD EPYC).", "Together these used 634 vCPU-hours."]}}